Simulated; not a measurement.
{"formula": "UPtGa", "space_group": "P-62m", "property": "phonon spectrum", "method": {"name": "harmonic phonons by finite displacements in r²SCAN", "program": "The DFT code for the forces and phonopy 4.13 for the interpolation, with our own scripts for the force constants and sums", "known_error": "In our tests on crystals that r²SCAN makes magnetic metals, the highest optical frequency at Γ, without any longitudinal shift, was typically 4% from the measured one and at worst 19% (12 crystals), but it gave a stable ferromagnet (hcp Co) a large imaginary mode in two programs."}, "notes": ["The force constants are from frozen waves at 8 distinct wavevectors, on a superlattice that is at least 14 Å across.", "The k-mesh stands for a supercell 43 Å across, and not the 48 or more that we aim at in a metal, to keep within our limits on one calculation's memory and time.", "Its magnetic state has less symmetry than its space group, as has any distortion that comes with it, which can split modes, and where it makes two kinds of one named point, the softer is listed.", "The electrons are smeared by 0.15 eV, which weakens any anomaly that comes from the Fermi surface.", "The sums over the modes are given whether or not the crystal survives to each temperature, and leave out anharmonicity, thermal expansion, the electrons' part and the spins' part.", "The k-points can move a metal's low modes far: in our tests a denser mesh raised one by half in one metal, and made a large imaginary one real in another.", "An instability that the Fermi surface causes between the calculated wavevectors could be missed, as could a weak one to a uniform strain.", "The Debye temperature is that of a Debye spectrum with the same mean frequency, and can lie far from the usual one, which rests on the sound waves.", "The dispersion's lines are in the reciprocal axes of the conventional cell, and run from Γ up to the wave that doubles the primitive cell. A point with * is interpolated, which is least sure for the lowest branches, and can make a real mode imaginary. The moments make some equivalent directions unlike. Each line is only one of those, and its indices don't say which.", "The vibrations are calculated without spin–orbit coupling, which can shift them with such heavy atoms.", "The remaining notes are on the crystal's structure and ground state.", "A partly filled 5f shell has several states in r²SCAN, and a calculation can end in one that is up to 0.1 eV per atom above the lowest, with another gap and another ranking of the magnetic orders. In our tests, r²SCAN's volumes for metals with moments on uranium ran from 4% too small to 7% too large.", "DFT can miss strong correlation in the 5f bands of uranium, so the real states at the Fermi level may be quite different.", "r²SCAN can give a metal moments that are too large, or that the real one lacks, and can choose the wrong order."], "caution": "The crystal's structure or ground state is in some doubt; see the notes after the results.", "values": {"has_imaginary_modes": false, "highest_frequency_cm-1": 193, "optical_frequencies_at_gamma_cm-1": [66, 68, 82, 84, 84, 85, 88, 88, 95, 104, 107, 108, 108, 110, 123, 146, 148, 152, 157, 158, 158, 160, 185, 186], "frequencies_at_zone_boundary_cm-1": {"M": [42, 50, 52, 54, 63, 73, 81, 81, 89, 90, 91, 100, 101, 101, 108, 110, 115, 118, 139, 146, 146, 158, 159, 160, 162, 183, 184], "L": [62, 66, 71, 76, 78, 78, 82, 82, 85, 85, 95, 95, 96, 100, 105, 117, 119, 121, 140, 148, 149, 156, 157, 170, 175, 185, 192], "A": [64, 66, 69, 78, 80, 83, 86, 86, 88, 90, 92, 94, 95, 96, 105, 107, 124, 128, 139, 141, 144, 159, 162, 175, 176, 179, 193]}, "dispersion_cm-1": {"(ζ, 0, 0)": {"ζ = 0": [0, 0, 0, 66, 68, 82, 84, 84, 85, 88, 89, 95, 104, 107, 108, 108, 110, 123, 146, 148, 152, 157, 158, 158, 161, 185, 186], "ζ = 1/4*": [24, 28, 46, 61, 69, 73, 76, 83, 88, 89, 91, 101, 103, 104, 106, 109, 113, 120, 144, 146, 149, 158, 159, 159, 160, 184, 185], "ζ = 1/2": [42, 50, 52, 54, 63, 73, 81, 81, 89, 90, 91, 100, 101, 101, 108, 110, 115, 118, 139, 146, 146, 158, 159, 160, 162, 183, 184]}, "(ζ, ζ, 0)": {"ζ = 0": [0, 0, 0, 66, 68, 82, 84, 84, 85, 88, 89, 95, 104, 107, 108, 108, 110, 123, 146, 148, 152, 157, 158, 158, 161, 185, 186], "ζ = 1/3*": [49, 53, 54, 56, 57, 67, 79, 80, 90, 95, 95, 97, 98, 103, 112, 113, 113, 113, 142, 143, 145, 159, 160, 160, 162, 183, 183], "ζ = 1/2": [44, 49, 51, 53, 65, 72, 80, 80, 90, 91, 92, 98, 100, 102, 108, 112, 114, 118, 140, 146, 148, 155, 158, 162, 164, 183, 184]}, "(0, 0, ζ)": {"ζ = 0": [0, 0, 0, 66, 68, 82, 84, 84, 85, 88, 89, 95, 104, 107, 108, 108, 110, 123, 146, 148, 152, 157, 158, 158, 161, 185, 186], "ζ = 1/4*": [39, 40, 72, 73, 73, 80, 82, 85, 88, 89, 91, 97, 99, 99, 102, 102, 120, 120, 142, 145, 146, 158, 160, 168, 169, 183, 190], "ζ = 1/2": [64, 66, 69, 78, 80, 83, 86, 86, 88, 90, 92, 94, 95, 96, 105, 107, 124, 128, 139, 141, 144, 159, 162, 175, 176, 179, 193]}}, "density_of_states": {"bin_width_cm-1": 10, "percent_of_modes": [0, 0, 0, 1, 2, 4, 8, 7, 11, 14, 10, 7, 2, 0, 10, 8, 5, 3, 6, 2]}, "mean_frequency_cm-1": 112, "mean_frequency_by_element_cm-1": {"U": 92, "Pt": 93, "Ga": 151}, "debye_temperature_of_the_mean_frequency_K": 214, "widest_gap_cm-1": 11, "branch_groups": [{"branches": 18, "range_cm-1": [0, 128], "kinetic_energy_percent": {"Pt": 46, "U": 46}}, {"branches": 9, "range_cm-1": [139, 193], "kinetic_energy_percent": {"Ga": 85}}], "zero_point_energy_meV_per_atom": 20.8, "vibrational_free_energy_meV_per_atom": {"50 K": 20, "100 K": 13, "200 K": -13, "298 K": -52, "600 K": -215, "1000 K": -491}, "vibrational_entropy_J_per_K_mol_atoms": {"50 K": 6.4, "100 K": 17.7, "200 K": 32.9, "298 K": 42.5, "600 K": 59.7, "1000 K": 72.4}, "isochoric_heat_capacity_J_per_K_mol_atoms": {"50 K": 11.9, "100 K": 19.9, "200 K": 23.5, "298 K": 24.3, "600 K": 24.8, "1000 K": 24.9}, "isochoric_specific_heat_at_298_K_J_per_g_K": 0.145, "mean_on_site_force_constant_N_per_m": {"U": 130, "Pt": 109, "Ga": 97}, "rms_displacement_along_one_axis_at_298_K_Å": {"U": 0.075, "Pt": 0.08, "Ga": 0.083}, "rms_displacement_along_one_axis_at_0_K_Å": {"U": 0.03, "Pt": 0.032, "Ga": 0.042}, "rms_displacement_by_axis_at_298_K_Å": {"U": {"c": 0.072, "perpendicular to c": 0.076}, "Pt": {"c": 0.073, "perpendicular to c": 0.083}, "Ga": {"c": 0.079, "perpendicular to c": 0.084}}}, "structure": {"cell": {"a": 7.134, "c": 4.067}, "sites": [["U", "3f", 0.4185, 0, 0], ["Pt", "1a", 0, 0, 0], ["Pt", "2d", "1/3", "2/3", 0.5], ["Ga", "3g", 0.759, 0, 0.5]], "relaxed_in": "r²SCAN", "starting_structure": "a calculated one from the Materials Project"}, "ground_state": {"method": "r²SCAN", "program": "dft", "energy_above_hull_meV_per_atom": 0, "magnetic_order": "antiferromagnetic"}, "notes_on_the_results": {"notes": ["The zone's boundary is listed only where a wave doubles the cell. The softest mode there has 50% of its kinetic energy on U and 44% on Pt, and moves the atoms mostly perpendicular to c.", "The forces are those of its calculated antiferromagnetic order at 0 K.", "The remaining notes are on the crystal's structure and ground state.", "The ground state's moments on uranium are the spins alone, without the orbital moments that spin–orbit coupling brings. The real moments on uranium, and their order, may be quite different, and in many such metals they vanish.", "In its magnetic order, a distortion shifts atoms by up to 0.02 Å, which is averaged out in the structure that is given."]}, "run_times": {"this_property": ["r²SCAN single point, 105 runs (spin-polarised): from 4.3 min (18 atoms, 6×6×6 k-mesh) to 97 min (36 atoms, 108 k-points) on 16 vCPUs, summing to 62 h.", "phonopy, phonon spectrum and thermal properties from given force constants (9 atoms): 2 s on 4 vCPUs (AMD EPYC).", "phonopy, phonon density of states from given force constants (9 atoms): 2 s on 4 vCPUs (AMD EPYC).", "phonopy, phonon dispersion from given force constants (9 atoms): 2 s on 4 vCPUs (AMD EPYC).", "Together these used 993 vCPU-hours."]}}